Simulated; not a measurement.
{"material": "amorphous SiO₂/largely crystalline HfO₂ with an oxide layer of Sc, at 10.9×10¹⁴ cations/cm²", "family": "thinner and thicker dipole layers between amorphous silica and largely crystalline hafnia", "design": {"dopant": "Sc", "codopant": null, "share": 50, "cations": 12}, "added_cations_1e14_per_cm2": {"Sc": 10.88}, "method": "Learned potentials made this structure. NEP89 quenched the two films, and PET-MAD relaxed them, and then, with every mass set to 25 u, melted the middle of the stack at 5000 K, held it at 3200 K for 4.5 ps, cooled it to 1400 K in 9 ps and then to 100 K, and relaxed it. r²SCAN at 500 eV (PAW, Γ point, dipole correction) then relaxed it for up to 12 steps, towards 0.12 eV/Å. Atoms tagged 0 stayed where the potentials put them, and those tagged 2 moved as one body. The undoped stacks' and crystalline oxides' values were calculated beforehand in the DFT code, with the same PAW files. A threshold shift is the vacuum step of a blank, which is the same stack with a layer of HfO₂, less this stack's. The blank's layer has as many cations as this one. What HSE06 adds to the blank is taken from a blank with eight. No cell was tested for whether bonds still join the silica to the hafnia.", "check_against_measurements": "At this dose the method failed its check. With La, Al and Y, mean shifts from the blank were 0.37 V off, where predicting no shift gives 0.29, though the three came out in the measured order. From the stack with no layer, which wasn't the check's zero, they were 0.20 V off. The measured values were interpolated or scaled from other doses, and the other elements and quantities are unchecked at this one. Measured with Sc alone, in other stacks: −0.05 V for a whole film of its oxide, with fixed charge taken out (Adachi et al., ECS Transactions 11(4), 157, 2007).", "limits": "There is no silicon channel, gate metal or fixed charge, and the layer was put at the interface by hand. The potentials have no explicit long-range electrostatics. PET-MAD's energies favour large dipoles more than r²SCAN's do, so it probably exaggerates differences between layers. The slab's free faces can set its gap. The melt's height is fixed by an assumed volume for each oxide, which the added thickness mostly repeats.", "note": "This is one small glass. Its step scatters from glass to glass by 0.6 to 1.2 V, depending on the layer, so only the mean of many is a prediction. A state's shares are as the DFT code divides it among the atoms, and another division would give other shares.", "zero_of_the_shifts": "The blank only adds HfO₂ to HfO₂, which should shift nothing, yet its vacuum step lies 0.41 ± 0.05 V from that of the stack with no layer, for an unknown cause. So the zero of these shifts is unsure by about that much, and those from the blank were mostly more negative than the measured ones. This layer's mean shift is negative from the blank and positive from the stack with no layer, so the calculation doesn't show which way it moves a threshold.", "threshold_shift_of_all_cells_V": {"mean": -0.152, "standard_error": 0.078, "cells": 127, "mean_from_the_stack_with_no_layer": 0.263}, "r2SCAN": {"vacuum_step_hafnia_less_silica_eV": -2.066, "slab_gap_eV": 4.053, "highest_filled_state_shares": {"O": 0.95, "Si": 0.01, "Hf": 0.01, "Sc": 0.03}, "lowest_empty_state_shares": {"O": 0.39, "Si": 0.0, "Hf": 0.6, "Sc": 0.0}, "threshold_shift_V": 0.041, "largest_force_left_eV_per_angstrom": 0.053, "dopants": {"Sc": {"effective_coordination_number": 4.69, "oxygen_bond_angstrom": 2.078, "share_of_its_oxygens_on_Si": 0.59, "share_of_its_oxygens_on_Hf": 0.29}}, "Si_O_Si_bridges": 38, "oxygens_on_one_Si": 20, "O_O_bonds": 0}, "structure_from_the_learned_potentials": {"cell_angstrom": [10.5, 10.5, 30.0], "elements": "O Si Si Si O O O Si O O O O O O O Si O O Si Si O O Si O O Si O O Si O Si O Si O Si O O O Si O O O O O Si Si O O O Si O O O O Si O O Si O O O O O Si O Si O Si Si Si O O O O O Hf O Hf O O Hf Hf Hf Hf Hf O O O Hf O O O O Hf O Hf O O O O O O O O O O O O O Hf O Hf Hf O Hf Hf O O O O Hf Hf O O O Hf O O Hf O Hf Hf Hf O O O Hf O O O O Hf O O Sc O O Sc O O O O O Sc O O O Sc O O Sc O O O Sc O O Sc Sc Sc O Sc Sc Sc", "tags": "111010100110101011000100100011101000011111101111011010101000010100111010111121111111212121222221221212221222122122211111211122211122221122122121111111111111111111111111111111", "positions_angstrom": [[10.336, 10.157, 11.823], [5.514, 9.454, 10.02], [2.974, 7.86, 10.556], [6.634, 8.382, 7.542], [3.334, 7.949, 18.919], [3.826, 2.789, 8.857], [6.068, 2.788, 10.349], [9.465, 2.589, 8.31], [0.504, 2.255, 7.846], [10.077, 0.518, 14.441], [1.841, 7.029, 9.774], [0.215, 10.23, 7.803], [5.034, 0.461, 9.646], [9.564, 5.928, 6.122], [6.225, 0.57, 13.937], [0.152, 10.073, 6.168], [0.2, 3.345, 11.834], [8.115, 4.464, 11.11], [8.408, 1.641, 5.873], [4.251, 2.934, 7.317], [5.741, 6.997, 7.544], [0.665, 9.379, 16.542], [5.97, 5.375, 7.465], [7.142, 5.053, 6.401], [8.588, 9.125, 13.319], [5.689, 0.572, 6.135], [8.088, 7.968, 6.999], [10.138, 7.206, 8.433], [9.672, 3.89, 10.748], [2.289, 9.13, 11.317], [6.565, 4.318, 10.469], [8.391, 1.663, 7.508], [4.305, 5.549, 12.374], [6.766, 9.087, 8.984], [2.854, 0.858, 6.181], [1.548, 0.157, 5.509], [4.211, 0.313, 5.465], [1.342, 0.783, 10.023], [0.22, 6.66, 9.852], [6.626, 5.536, 19.086], [4.25, 8.398, 9.719], [8.325, 1.164, 12.566], [5.6, 5.274, 11.414], [4.683, 4.481, 7.018], [9.39, 0.041, 13.083], [4.672, 1.996, 10.065], [1.151, 5.582, 17.69], [9.314, 2.54, 9.888], [3.076, 2.492, 6.256], [0.541, 4.598, 14.56], [10.484, 5.054, 9.947], [6.43, 4.784, 8.901], [10.059, 7.271, 11.192], [9.149, 4.119, 7.913], [0.756, 8.066, 15.649], [2.651, 0.53, 7.791], [4.622, 6.201, 13.881], [9.586, 7.378, 6.899], [9.504, 0.503, 5.474], [8.792, 3.213, 5.474], [6.974, 1.133, 5.284], [2.017, 0.792, 12.632], [6.045, 9.573, 6.629], [1.35, 10.46, 11.428], [5.433, 1.809, 7.172], [8.686, 4.574, 6.419], [9.861, 5.264, 13.614], [7.241, 1.835, 13.577], [10.224, 5.62, 16.987], [1.196, 0.878, 8.425], [5.815, 9.373, 11.607], [10.424, 8.464, 6.002], [8.379, 2.802, 21.044], [3.246, 2.312, 18.962], [1.529, 5.157, 20.683], [8.27, 6.817, 19.293], [10.186, 1.344, 22.9], [3.192, 4.04, 20.475], [3.52, 5.074, 18.747], [8.608, 5.412, 20.723], [5.175, 1.51, 19.085], [10.322, 4.268, 20.697], [10.301, 9.079, 20.452], [6.482, 9.271, 20.562], [6.686, 5.123, 24.289], [8.093, 2.47, 14.864], [4.937, 9.075, 24.653], [5.067, 2.67, 20.89], [4.937, 7.707, 23.183], [7.464, 6.733, 13.592], [3.182, 3.873, 22.703], [6.686, 6.591, 22.894], [10.189, 3.872, 22.706], [10.185, 5.122, 24.292], [3.184, 1.343, 22.898], [8.537, 1.785, 19.241], [4.933, 3.826, 24.654], [1.438, 9.072, 24.655], [0.82, 8.087, 14.008], [10.185, 6.591, 22.899], [4.917, 7.908, 21.033], [1.438, 3.825, 24.666], [1.435, 1.014, 24.716], [8.436, 1.018, 24.714], [4.678, 10.387, 20.251], [8.432, 6.27, 24.713], [6.693, 3.87, 22.706], [4.937, 1.016, 24.708], [4.859, 5.226, 20.854], [4.936, 2.457, 23.182], [6.693, 9.12, 22.7], [1.263, 1.601, 19.155], [1.435, 7.706, 23.18], [1.435, 6.268, 24.713], [8.436, 7.709, 23.181], [2.939, 5.559, 16.765], [4.772, 6.516, 17.022], [6.591, 8.041, 19.021], [5.548, 1.697, 16.987], [1.424, 8.093, 21.12], [10.186, 10.369, 24.286], [3.169, 9.022, 20.581], [10.26, 3.032, 19.129], [8.953, 5.532, 17.928], [3.188, 6.592, 22.898], [6.688, 10.372, 24.285], [10.188, 9.121, 22.699], [1.262, 1.69, 17.134], [6.662, 4.18, 20.594], [8.381, 8.294, 20.999], [1.435, 2.459, 23.189], [8.438, 2.461, 23.187], [3.185, 10.368, 24.285], [8.441, 3.826, 24.664], [3.566, 3.851, 16.2], [2.385, 7.668, 16.021], [3.185, 5.121, 24.29], [6.69, 1.343, 22.895], [9.975, 0.472, 19.8], [4.938, 6.268, 24.716], [8.439, 9.075, 24.656], [4.882, 6.547, 19.168], [3.185, 9.12, 22.698], [1.508, 2.582, 21.012], [7.776, 4.664, 13.803], [1.001, 3.057, 14.312], [3.861, 1.917, 11.452], [1.985, 2.871, 12.472], [6.957, 4.819, 15.63], [3.798, 1.207, 14.755], [10.16, 4.308, 15.966], [10.113, 6.958, 16.022], [4.079, 9.161, 13.94], [2.917, 7.601, 13.903], [6.224, 8.609, 15.373], [1.82, 10.118, 19.461], [3.214, 4.41, 12.413], [9.547, 7.281, 13.059], [7.04, 0.414, 19.551], [9.924, 7.934, 18.966], [3.246, 1.999, 16.489], [1.805, 5.56, 14.819], [3.802, 10.438, 17.226], [6.579, 3.202, 13.059], [5.998, 6.583, 15.435], [6.753, 2.948, 18.906], [8.67, 1.926, 17.264], [7.066, 3.034, 16.644], [10.158, 1.943, 15.737], [2.369, 9.19, 17.568], [3.489, 6.947, 11.842], [6.627, 8.772, 13.39], [5.109, 10.332, 15.664], [4.083, 0.484, 12.97]]}, "structure_after_r2SCAN": {"cell_angstrom": [10.5, 10.5, 30.0], "elements": "O Si Si Si O O O Si O O O O O O O Si O O Si Si O O Si O O Si O O Si O Si O Si O Si O O O Si O O O O O Si Si O O O Si O O O O Si O O Si O O O O O Si O Si O Si Si Si O O O O O Hf O Hf O O Hf Hf Hf Hf Hf O O O Hf O O O O Hf O Hf O O O O O O O O O O O O O Hf O Hf Hf O Hf Hf O O O O Hf Hf O O O Hf O O Hf O Hf Hf Hf O O O Hf O O O O Hf O O Sc O O Sc O O O O O Sc O O O Sc O O Sc O O O Sc O O Sc Sc Sc O Sc Sc Sc", "tags": "111010100110101011000100100011101000011111101111011010101000010100111010111121111111212121222221221212221222122122211111211122211122221122122121111111111111111111111111111111", "positions_angstrom": [[10.317, 10.213, 11.716], [5.493, 9.498, 9.968], [2.971, 7.888, 10.493], [6.634, 8.382, 7.542], [3.359, 8.172, 18.728], [3.826, 2.789, 8.857], [6.088, 2.793, 10.335], [9.465, 2.589, 8.31], [0.504, 2.255, 7.846], [10.073, 0.642, 14.282], [1.855, 7.035, 9.72], [0.215, 10.23, 7.803], [5.037, 0.496, 9.572], [9.564, 5.928, 6.122], [6.253, 0.642, 13.858], [0.152, 10.073, 6.168], [0.231, 3.333, 11.806], [8.126, 4.48, 11.112], [8.408, 1.641, 5.873], [4.251, 2.934, 7.317], [5.741, 6.997, 7.544], [0.615, 9.544, 16.379], [5.97, 5.375, 7.465], [7.142, 5.053, 6.401], [8.577, 9.218, 13.226], [5.689, 0.572, 6.135], [8.088, 7.968, 6.999], [10.138, 7.206, 8.433], [9.691, 3.898, 10.744], [2.273, 9.12, 11.312], [6.572, 4.325, 10.464], [8.391, 1.663, 7.508], [4.309, 5.592, 12.332], [6.766, 9.087, 8.984], [2.854, 0.858, 6.181], [1.548, 0.157, 5.509], [4.211, 0.313, 5.465], [1.39, 0.808, 10.012], [0.238, 6.669, 9.83], [6.66, 5.78, 18.895], [4.225, 8.458, 9.652], [8.291, 1.245, 12.426], [5.626, 5.312, 11.399], [4.683, 4.481, 7.018], [9.362, 0.133, 12.951], [4.691, 2.015, 10.032], [1.172, 5.773, 17.515], [9.307, 2.557, 9.886], [3.076, 2.492, 6.256], [0.553, 4.709, 14.417], [10.497, 5.07, 9.956], [6.43, 4.784, 8.901], [10.094, 7.33, 11.145], [9.149, 4.119, 7.913], [0.734, 8.232, 15.492], [2.651, 0.53, 7.791], [4.602, 6.284, 13.82], [9.586, 7.378, 6.899], [9.504, 0.503, 5.474], [8.792, 3.213, 5.474], [6.974, 1.133, 5.284], [2.029, 0.794, 12.604], [6.045, 9.573, 6.629], [1.354, 10.475, 11.404], [5.433, 1.809, 7.172], [8.686, 4.574, 6.419], [9.853, 5.328, 13.469], [7.233, 1.916, 13.464], [10.241, 5.782, 16.82], [1.196, 0.878, 8.425], [5.734, 9.472, 11.565], [10.424, 8.464, 6.002], [8.422, 3.06, 20.849], [3.277, 2.516, 18.797], [1.559, 5.394, 20.495], [8.306, 7.06, 19.102], [10.231, 1.612, 22.698], [3.219, 4.27, 20.282], [3.539, 5.289, 18.568], [8.64, 5.67, 20.545], [5.213, 1.742, 18.925], [10.355, 4.51, 20.485], [10.358, 9.308, 20.248], [6.522, 9.499, 20.352], [6.731, 5.392, 24.086], [8.129, 2.588, 14.7], [4.982, 9.344, 24.451], [5.114, 2.916, 20.709], [4.982, 7.976, 22.98], [7.452, 6.833, 13.477], [3.227, 4.141, 22.5], [6.731, 6.859, 22.692], [10.234, 4.141, 22.504], [10.23, 5.39, 24.089], [3.229, 1.612, 22.695], [8.578, 2.01, 19.066], [4.978, 4.094, 24.451], [1.484, 9.34, 24.452], [0.806, 8.236, 13.858], [10.23, 6.86, 22.696], [4.961, 8.145, 20.834], [1.483, 4.093, 24.463], [1.48, 1.283, 24.513], [8.481, 1.286, 24.512], [4.714, 10.616, 20.06], [8.477, 6.538, 24.51], [6.738, 4.139, 22.503], [4.982, 1.284, 24.505], [4.891, 5.463, 20.657], [4.981, 2.725, 22.98], [6.738, 9.388, 22.497], [1.292, 1.822, 18.977], [1.48, 7.975, 22.978], [1.48, 6.537, 24.51], [8.482, 7.977, 22.978], [2.958, 5.723, 16.584], [4.775, 6.694, 16.851], [6.63, 8.288, 18.805], [5.568, 1.841, 16.846], [1.473, 8.323, 20.928], [10.231, 10.637, 24.084], [3.214, 9.25, 20.376], [10.302, 3.254, 18.933], [8.993, 5.721, 17.794], [3.233, 6.861, 22.696], [6.733, 10.64, 24.082], [10.233, 9.389, 22.496], [1.286, 1.816, 16.978], [6.701, 4.429, 20.391], [8.419, 8.534, 20.796], [1.48, 2.728, 22.987], [8.483, 2.729, 22.985], [3.23, 10.636, 24.082], [8.486, 4.095, 24.462], [3.574, 4.005, 16.054], [2.353, 7.833, 15.872], [3.23, 5.389, 24.087], [6.734, 1.611, 22.693], [10.008, 0.703, 19.638], [4.983, 6.537, 24.513], [8.484, 9.343, 24.454], [4.904, 6.767, 18.966], [3.23, 9.388, 22.495], [1.537, 2.835, 20.828], [7.764, 4.747, 13.62], [1.053, 3.168, 14.251], [3.863, 1.945, 11.405], [2.034, 2.877, 12.418], [6.994, 4.936, 15.473], [3.831, 1.307, 14.609], [10.172, 4.458, 15.83], [10.093, 7.109, 15.838], [4.115, 9.223, 13.877], [2.894, 7.72, 13.756], [6.262, 8.711, 15.274], [1.824, 10.327, 19.289], [3.225, 4.45, 12.358], [9.537, 7.375, 12.99], [7.077, 0.658, 19.395], [9.978, 8.153, 18.777], [3.254, 2.139, 16.298], [1.795, 5.709, 14.651], [3.784, 10.597, 17.06], [6.521, 3.268, 12.981], [6.034, 6.69, 15.303], [6.794, 3.184, 18.706], [8.706, 2.101, 17.102], [7.086, 3.174, 16.473], [10.17, 2.064, 15.577], [2.324, 9.383, 17.4], [3.516, 6.977, 11.758], [6.627, 8.849, 13.304], [5.133, 10.426, 15.56], [4.114, 0.497, 12.86]]}, "run_times": ["melt and quench of 2 cells with the learned potential PET-MAD, 64 runs (174 atoms): 2,165 to 7,647 s each on 4 vCPUs (AMD EPYC, Intel Xeon).", "r²SCAN relaxation, 128 runs (174 atoms): 92 to 1,336 s each on 16 vCPUs (AMD EPYC, Intel Xeon).", "HSE06 single point, 4 runs (174 atoms): 486 to 856 s each on 16 vCPUs (AMD EPYC, Intel Xeon)."]}